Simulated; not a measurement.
{"formula": "MgPdZn11", "space_group": "C2/m", "property": "optical response and colour of a metal", "method": {"name": "r²SCAN", "program": "dft", "known_error": "In our tests on 21 metals, its reflectance near 633 nm missed the measured one by 4 percentage points in the median, but by 19 to 28 in copper, TiN and AuAl₂, and in an earlier test by 38 in VN."}, "notes": ["The spectrum is that of independent particles, without local fields or spin–orbit coupling. The free electrons' damping isn't calculated, but taken as 0.1 eV. The transitions between bands are smeared by 0.1 eV, and their lifetimes, which would smooth peaks and dips, are left out.", "A reflectance is a flat surface's at normal incidence, and the colour is that of its mirror reflection in daylight. They and ε are means over polarisations. The film is free-standing and has that mean ε, and the sunlight is AM1.5G. The sphere is far smaller than the wavelength, and a value for a range is a mean over photon energy.", "The lowest plasmon is taken as the first energy at which ε₁ rises through zero with an ε₂ under 2, or under 5 if that zero is sharp. The strongest peak of energy loss can lie far higher. Over 8 eV ε₁ often grazes zero, so the plasmon can be many eV wide, and another zero could have counted. Its energy hasn't been tested against measurement."], "structure": {"cell": {"a": 5.134, "b": 12.554, "c": 6.539, "beta": 112.04}, "sites": [["Mg", "2a", 0, 0, 0], ["Pd", "2c", 0, 0, 0.5], ["Zn", "2d", 0, 0.5, 0.5], ["Zn", "4e", 0.25, 0.25, 0], ["Zn", "8j", 0.1056, 0.3895, 0.2156], ["Zn", "8j", 0.168, 0.1743, 0.3533]], "relaxed_in": "r²SCAN", "starting_structure": "a calculated one from the Alexandria database"}, "values": {"unscreened_plasma_energy_of_free_electrons_eV": 6.25, "least_unscreened_plasma_energy_over_polarisations_eV": 5.6, "polarisation_of_plasmon_and_onset": "in the direction in which the crystal conducts best", "lowest_plasmon_eV": 12.1, "interband_onset_eV": null, "reflectance_percent": {"450 nm": 75, "550 nm": 75, "633 nm": 76, "650 nm": 77}, "permittivity_at_633_nm": {"ε1": -23, "ε2": 26}, "interband_ε2": {"0.5 eV": 113, "0.75 eV": 98, "1 eV": 67, "1.25 eV": 49, "1.5 eV": 38, "2 eV": 25, "3 eV": 12, "5 eV": 3.3}, "plasmonic_quality_−ε1/ε2_at_633_nm": 0.9, "colour_CIELAB": {"L*": 90, "a*": 0, "b*": 1, "C*": 1}, "sunlight_absorbed_by_an_opaque_piece_percent": 22, "daylight_through_a_10_nm_film_percent": 15, "width_of_hyperbolic_range_eV": 0.0, "absorption_of_a_small_sphere_in_water_um2_per_um3": {"400 to 700 nm": 9.1, "700 to 1350 nm": 2.2}, "mean_interband_ε2_from_800_to_2500_nm": 70}, "ground_state": {"method": "r²SCAN", "program": "dft", "energy_above_hull_meV_per_atom": 52, "magnetic_order": "none"}, "notes_on_the_results": {"notes": ["The free electrons' plasma energy is 6.25 eV (6.7 along a, 6.4 along b and 5.6 perpendicular to the ab plane). The plasmon is given for light polarised in the direction in which the crystal conducts best. With the transitions between bands, the lowest plasmon lies at 12.10 eV, where that polarisation's ε₁ rises through zero and ε₂, with the free electrons' part, is 0.91.", "For light polarised in the direction in which the crystal conducts best, the ε₂ of the transitions between bands is already over 1 at 0.3 eV, the lowest energy that is looked at, so no onset is given. A clear window, in which it stays under 1 just above the plasmon, is looked for only where the plasmon lies under 5 eV.", "At 633 nm, depending on the polarisation, the reflectance runs from 75 to 78%, a contrast of 3 points.", "The absorption of a small sphere of it in water has no strong, clear peak between 0.5 and 5 eV, but rises to 118 μm² per μm³ by 5 eV. The sphere's plasmon needs ε₁ near −3.5 and a small ε₂."]}, "run_times": {"this_property": ["r²SCAN single point with independent-particle optics (13 atoms, 375 k-points, 147 bands, k·p interpolation between the k-points): 65 s on 16 vCPUs (Intel Xeon)."]}}